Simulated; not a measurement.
{"formula": "Ba2ScO3F", "space_group": "I4mm", "property": "orbital make-up of the electronic states", "method": {"name": "r²SCAN, with Löwdin's projections of the states", "program": "our DFT code", "known_error": "In our tests on 61 crystals, our DFT code and VASP agreed within 0.05 eV on a centre and 1 point on a share nine times in ten, but another choice of orbitals often changes a share by 10 to 60% of itself, and typically moves a centre by 0.1 eV, or by 0.3 for an early metal's d and 0.7 for a metal's p."}, "notes": ["Our DFT code projects the states on free atoms' orbitals, made orthogonal by Löwdin's method, and our own script averages over energy, so counts and shares are approximate.", "A shell's centre is the mean energy of the middle 80% of its filled states, over all its element's atoms, and its marks are the means around their 10% and 90% points. Its count includes its share of the bonds, so a formally empty shell has one too.", "What a shell has below the lowest energy that is counted, as in the 2s bands of N, O and F, is left out, so its count can be short.", "Energies are from the valence-band top, and states are counted down to −12 eV, or −17 for Ba 5p. A shell may have gaps between its marks, so its centre is a mean and needn't be a level. Weight in a distant band can pull a mark far out, and the centre too.", "The shares of the highest filled and the lowest empty state are means over any states that are degenerate with them. Those within 0.3 eV can differ, since a flatter band nearby can outweigh that state.", "The rest of the states lies in shells that aren't named, such as most elements' outer s, or in no orbital, as between the atoms. Most metals' empty p shells aren't projected on, so their neighbours' counts and shares take in part of that weight.", "The empty d shell of Ba is projected on for the shares, and not for the counts.", "The d shells of Ba and Sc are wide enough to take in part of the neighbours' states, so their weight in the filled states can be too high.", "These states are calculated without spin–orbit coupling, which would split Ba 5p.", "The remaining notes are on the crystal's structure and ground state.", "The gap in r²SCAN is typically 20 to 30% too narrow, by our tests."], "values": {"filled_shells": {"Ba 5p": {"electrons_per_atom": 5.9, "centre_eV": -10.87, "lower_mark_eV": -11.3, "upper_mark_eV": -10.1}, "Sc 3d": {"electrons_per_atom": 1.3, "centre_eV": -1.85, "lower_mark_eV": -4.5, "upper_mark_eV": -0.9}, "O 2p": {"electrons_per_atom": 5.2, "centre_eV": -1.24, "lower_mark_eV": -2.3, "upper_mark_eV": -0.4}, "F 2p": {"electrons_per_atom": 5.8, "centre_eV": -4.17, "lower_mark_eV": -4.4, "upper_mark_eV": -3.7}}, "shares_within_0.3_eV_of_the_valence_band_top_percent": {"O 2p": 93, "Ba 5d": 2, "Sc 3d": 1, "the rest": 3}, "shares_within_0.3_eV_of_the_conduction_band_bottom_percent": {"Ba 5d": 90, "O 2p": 1, "Sc 3d": 1, "the rest": 8}, "shares_of_the_highest_filled_state_percent": {"O 2p": 95, "Ba 5d": 3, "the rest": 1}, "shares_of_the_lowest_empty_state_percent": {"Ba 5d": 92, "the rest": 7}}, "structure": {"cell": {"a": 4.148, "c": 13.523}, "sites": [["Ba", "2a", 0, 0, 0], ["Ba", "2a", 0, 0, 0.275], ["Sc", "2a", 0, 0, 0.6258], ["O", "2a", 0, 0, 0.4764], ["O", "4b", 0, 0.5, 0.1447], ["F", "2a", 0, 0, 0.8036]], "relaxed_in": "r²SCAN", "starting_structure": "a calculated one from the Materials Project"}, "ground_state": {"method": "r²SCAN", "program": "our DFT code", "energy_above_hull_meV_per_atom": 0, "magnetic_order": "none"}, "notes_on_the_results": {"notes": ["The highest energy at which Ba 5p holds most of the states is −10.47 eV, and the next band begins 6.05 eV above that."]}, "run_times": {"this_property": ["Our DFT code, r²SCAN single point with density of states, 2 runs (7 atoms, 7×7×7 k-mesh, 14×14×14 k-mesh for the density of states): 10 to 16 s each on 16 vCPUs (AMD EPYC).", "Of these, the runs added for the analysis of the shells (methods run: r²SCAN) used 4.3 vCPU-minutes.", "Of these, the runs added for the analysis of the band edges (methods run: r²SCAN) used 2.7 vCPU-minutes.", "A calculation may also rest on runs that weren't added for it."]}}